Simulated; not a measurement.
{"formula": "KCu4AsS4", "space_group": "P2_1", "property": "point defect", "of": {"defect": "K vacancy"}, "method": {"name": "DD-RSH-CAM supercell at one k-point, with the atoms held where r²SCAN left them after a search in PBEsol, and corrected for its size", "program": "VASP 6.6.1, with our DFT code for the band gap and the permittivities, and pydefect 0.10.1 for the correction"}, "notes": ["Charges from +1 to −1 were calculated, in a supercell of 80 atoms whose images lie 12.1 Å apart. There, at one mean-value k-point, away from Γ, VASP relaxed five defect structures with PBEsol, and then, with r²SCAN, the best at each charge that the defect held. A relaxation stops, often at its first step in the second functional, once it is predicted to gain under 4 meV more in the first or 8 meV in the second, and that gain is counted. One that runs out of steps may have up to 50 meV left. The size correction (after Kumagai and Oba) uses a static permittivity of 9.0 to 13.6 by axis.", "The remaining notes are on the crystal's structure and ground state.", "r²SCAN puts Cu's and Ag's filled d levels too high, so such a compound's gap is typically 0.6 to 1.1 eV too narrow, and can close."], "caution": "Some of these results are doubtful; see the notes after them.", "structure": {"cell": {"a": 6.498, "b": 6.388, "c": 9.571, "beta": 102.97}, "sites": [["K", "2a", 0.1749, 0, 0.1363], ["Cu", "2a", 0.1347, 0.4907, 0.3889], ["Cu", "2a", 0.2065, 0.143, 0.5462], ["Cu", "2a", 0.4242, 0.1156, 0.8739], ["Cu", "2a", 0.48, 0.8543, 0.514], ["As", "2a", 0.3014, 0.6392, 0.7474], ["S", "2a", 0.0375, 0.4421, 0.6017], ["S", "2a", 0.1138, 0.9059, 0.8082], ["S", "2a", 0.3438, 0.4379, 0.9481], ["S", "2a", 0.4391, 0.622, 0.341]], "relaxed_in": "r²SCAN", "starting_structure": "a measured one from the Crystallography Open Database"}, "values": {"stable_charges": null, "transition_levels": null}, "ground_state": {"method": "r²SCAN", "program": "our DFT code", "energy_above_hull_meV_per_atom": 21, "magnetic_order": "none"}, "notes_on_the_results": {"notes": ["VASP then ran DD-RSH-CAM on two of the defect's structures and on the perfect cell, with the atoms held. Those are the states that were stable in r²SCAN or might become so, and the hybrid hasn't tested any other charge. The valence-band top is the perfect cell's highest level, moved by r²SCAN's step from its k-point to the true top, and the gap of 2.8 eV is DD-RSH-CAM's by our DFT code. DD-RSH-CAM's share of exact exchange falls from 100% at short range to 13% at long range, which is the inverse of the crystal's electronic permittivity, and is half way between at 0.4 Å. In our tests DD-RSH-CAM gives Cu₂O its measured gap, but makes those of CuCl, CuBr and CuI 0.5 to 0.8 eV too wide.", "Its levels in DD-RSH-CAM aren't settled, since at a charge of 0 a carrier has a wide orbital, which in so small a cell gains up to 0.2 eV too much by exchange with itself.", "Counting from the valence-band top, the study from r²SCAN's energies, in HSE06's gap of 2.2 eV, has (0/−1) shallow, about 0.13 eV from the valence-band top by a hydrogen-like model.", "These further numbers aren't settled. By DD-RSH-CAM's own states, at 0 and −1, (0/−1) lies 0.31 eV above the valence-band top. The energy of so spread a hole depends on the cell. At its one k-point, the perfect crystal's highest filled level lies 0.08 eV below the valence-band top, and the hole gains up to 0.21 eV by exchange with itself."], "on_the_method": {"known_error": "This sort of defect wasn't checked systematically, but donors' levels deeper than 0.1 eV were 0.4 eV from measured ones on average, and anion vacancies' 0.2 eV."}}, "run_times": {"this_property": ["Our DFT code, r²SCAN DFPT permittivity and Born charges with their ground state (20 atoms, 60 k-points, further k-points of its own for the field's response): 54 s on 16 vCPUs (AMD EPYC).", "Our DFT code, RPA@r²SCAN dielectric matrix at one q-point with its ground state (20 atoms, 2 k-points, 1,615 empty bands, 150 eV screening cutoff): 69 s on 16 vCPUs (Intel Xeon).", "Our DFT code, DD-RSH-CAM single point (20 atoms, 48 k-points): 5.0 min on 32 vCPUs (Intel Xeon).", "Our DFT code, DD-RSH-CAM's screened stand-in single point with band energies (20 atoms, 48 k-points, bands at 4 k-points): 4.5 min on 32 vCPUs (AMD EPYC).", "Our DFT code, r²SCAN single point (20 atoms, 24 k-points): 24 s on 4 vCPUs (AMD EPYC).", "Our DFT code, HSE06 single point with band energies (20 atoms, 48 k-points, bands at 4 k-points): 4.7 min on 32 vCPUs (AMD EPYC).", "Our DFT code, r²SCAN single point with band energies (20 atoms, 48 k-points, bands at 4 k-points): 16 s on 4 vCPUs (AMD EPYC).", "Our DFT code, r²SCAN DFPT Γ-point phonons, permittivity and Born charges with their ground state (20 atoms, 60 k-points, further k-points of its own for the field's response): 3.3 min on 16 vCPUs (AMD EPYC).", "pydefect, finite-size charge corrections, 6 runs: 2 to 4 s each on 4 vCPUs, summing to 15 s.", "Its runs, timed or not, include those on the perfect crystal, and the semilocal search for the defect's structures."]}}